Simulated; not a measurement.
{"formula": "MgNi3F8", "space_group": "R-3m", "property": "effective masses", "method": {"name": "r²SCAN+U+rVV10 without spin–orbit coupling or phonons, as the bare bands' conductivity masses, averaged over each edge's carriers at 300 K", "program": "The DFT code and BoltzTraP2 26.3.1"}, "notes": ["A carrier's mass is the harmonic mean over directions.", "The distance to the next band is the least at one k-point, among the states within 0.1 eV of the edge.", "A density-of-states mass is that of one band with both spins which would hold as many carriers.", "The moments are held in their order, which a real crystal may have lost at 300 K. Another order, even of nearly the same energy, can halve or double a heavy mass.", "These masses can depend strongly on the U, and with the same U two codes differed by a quarter in one of our tests. Real carriers in such a crystal may hop as small polarons, which are left out.", "Coordinates of k are in the reciprocal axes of the conventional cell.", "The remaining notes are on the crystal's structure and ground state.", "In our tests on five chlorides and bromides, the gap in r²SCAN with a U was up to 1.5 eV too narrow. We have tested no fluoride, whose gap may be several eV too narrow.", "r²SCAN+U+rVV10 can choose the wrong magnetic order, or give one to a crystal that really has none."], "caution": "Some of these results are doubtful; see the notes after them.", "values": {"electron_mass_mₑ": 8.3, "electron_masses_by_direction_mₑ": {"in the ab plane": 8.3, "along c": 8.3}, "electron_density_of_states_mass_mₑ": 7.5, "effective_density_of_conduction_states_at_300_K_per_cm3": 5.2e+20, "conduction_bottom_at": "zone-boundary point k = (0, 0.5, 1)", "distance_to_the_next_conduction_band_of_its_spin_eV": 0.03, "distance_to_the_conduction_bottom_of_the_other_spin_eV": 0.56, "hole_mass_mₑ": 8.0, "hole_masses_by_direction_mₑ": {"in the ab plane": 6.6, "along c": 14}, "hole_density_of_states_mass_mₑ": 5.8, "effective_density_of_valence_states_at_300_K_per_cm3": 3.5e+20, "valence_top_at": "Γ", "distance_to_the_next_valence_band_of_its_spin_eV": 0.0, "distance_to_the_valence_top_of_the_other_spin_eV": 0.03}, "structure": {"cell": {"a": 6.156, "c": 12.263}, "sites": [["Mg", "3a", 0, 0, 0], ["Ni", "9e", 0.5, 0, 0], ["F", "6c", 0, 0, 0.2547], ["F", "18h", 0.1657, 0.8343, 0.0769]], "relaxed_in": "r²SCAN+U+rVV10 (U = 2.4 eV on Ni)", "starting_structure": "a calculated one from the Alexandria database"}, "ground_state": {"method": "r²SCAN+U+rVV10", "program": "dft", "energy_above_hull_meV_per_atom": 106, "magnetic_order": "ferromagnetic", "kind_of_order_is_decided_in_this_method": false}, "notes_on_the_results": {"notes": ["The remaining notes are on the crystal's structure and ground state.", "The magnetic order is undecided, since the lowest states are too close to rank with confidence.", "The gap depends on the order: in r²SCAN+U+rVV10 and on the same k-points, another state, with opposed spins and no net moment, has a gap that is 0.16 eV wider."], "on_the_method": {"known_error": "We have no test on magnets or on bands as narrow as its electrons' and holes', whose masses depend strongly on the functional and the U, and whose real carriers often hop as small polarons."}}, "run_times": {"this_property": ["r²SCAN+U+rVV10 single point with band energies, 5 runs (12 atoms, 400 k-points, spin-polarised): from 11 s (bands at 58 k-points) to 24 s (bands at 320 k-points) on 16 vCPUs (AMD EPYC), summing to 86 s.", "BoltzTraP2, band interpolation and Boltzmann transport (12 atoms, 19 bands, 346 irreducible k-points): 20 s on 4 vCPUs (AMD EPYC).", "Together these used 24 vCPU-minutes."]}}